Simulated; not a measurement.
{"formula": "Zr4PSe5", "space_group": "C2/m", "property": "relaxed structure and formation energy", "method": {"name": "r²SCAN", "program": "dft", "known_error": "On compounds other than oxides and halides in our tests, it missed measured formation enthalpies by 0.06 eV per atom and volumes by 1.6% on average. Its competing phases and elements may have used any of our builds. Put on one zero, their energies agreed within 0.13 meV per atom in nine of ten, but about one magnetic run in fifty ended in another state."}, "notes": ["A learned potential took the relaxation's first steps, and DFT finished it. No distortion of lower symmetry was looked for, except any that an order of spins or orbitals brings, so the crystal may be unstable against one.", "The hull is built from a list of measured and predicted phases of these elements, in the same method. Most of those were relaxed by a learned potential and then loosely by DFT, which in a few left the potential's cell as it was.", "In our tests the cohesive energies of 22 transition metals missed by 0.4 eV per atom on average, and a compound carries its elements' errors in proportion.", "The states at the Fermi level are averaged over about 0.1 eV.", "A label such as Zr1 counts that element's sites, in the structure's order.", "Our list of phases has no other structure of this formula, so none was compared."], "values": {"formation_energy_eV_per_atom": -1.579, "energy_above_hull_meV_per_atom": 32, "cohesive_energy_eV_per_atom": 5.46, "band_gap_eV": 0.0, "states_at_fermi_level_per_eV_per_atom": 0.36, "unenhanced_sommerfeld_coefficient_mJ_per_K2_per_mol_of_atoms": 0.86, "density_g_per_cm3": 5.66, "volume_Å3_per_atom": 23.19, "magnetic_order": "none", "dimensions_of_bonding": 3, "is_polar": false, "nearest_neighbours_Å": {"Zr–P": 2.57, "Zr–Se": 2.67}, "neighbours": {"Zr1": "1 P at 2.57 Å and 5 Se (2 at 2.67, 2 at 2.75 and 1 at 2.77 Å) [ZrPSe₅ octahedron, angles 86 to 93°]", "Zr2": "2 P at 2.59 Å and 4 Se (1 at 2.67, 1 at 2.76 and 2 at 2.77 Å) [ZrP₂Se₄ octahedron, angles 86 to 93°]", "P": "6 Zr (2 at 2.57 and 4 at 2.59 Å)", "Se1": "4 Zr at 2.77 Å", "Se2": "4 Zr (2 at 2.75, 1 at 2.76 and 1 at 2.77 Å)", "Se3": "3 Zr at 2.67 Å"}, "shortest_distances_of_other_pairs_Å": {"Zr–Zr": 3.56}, "lowest_mixture_of_other_formulas": [{"formula": "Zr3PSe3", "space_group": "I4_132", "share_of_atoms": 0.7, "formation_energy_eV_per_atom": -1.626, "structure_is_by_analogy": true}, {"formula": "ZrSe2", "space_group": "P-3m1", "share_of_atoms": 0.3, "formation_energy_eV_per_atom": -1.577, "structure_is_from": "the Materials Project"}], "energy_above_that_mixture_meV_per_atom": 32}, "structure": {"cell": {"a": 16.545, "b": 3.764, "c": 7.622, "beta": 102.28}, "sites": [["Zr", "4i", 0.1591, 0, 0.0794], ["Zr", "4i", 0.4993, 0, 0.7658], ["P", "2a", 0, 0, 0], ["Se", "2c", 0, 0, 0.5], ["Se", "4i", 0.3301, 0, 0.177], ["Se", "4i", 0.3341, 0, 0.6689]], "relaxed_in": "r²SCAN", "before_relaxation": {"source": "a calculated one from the Alexandria database", "space_group": "C2/m", "cell": {"a": 16.598, "b": 3.762, "c": 7.671, "beta": 101.91}, "sites": [["Zr", "4i", 0.1585, 0, 0.0765], ["Zr", "4i", 0.4996, 0, 0.7677], ["P", "2a", 0, 0, 0], ["Se", "2c", 0, 0, 0.5], ["Se", "4i", 0.3297, 0, 0.1804], ["Se", "4i", 0.3342, 0, 0.6699]]}}, "notes_on_the_results": {"notes": ["Through its 1 P and 5 Se, Zr1 shares edges with 8 Zr, and corners with 2 Zr (Zr–P/Se–Zr 174 to 180°). Through its 2 P and 4 Se, Zr2 shares edges with 8 Zr, and corners with 5 Zr (Zr–P/Se–Zr 174 to 180°).", "The formation energy is relative to ω-Zr (lower in r²SCAN than its usual form), black P (measured enthalpies usually start from red P or else from white P, which lies higher) and trigonal Se.", "The relaxed crystal is itself among the listed phases, one from Alexandria.", "No lower state came from starting with parallel spins."]}, "run_times": {"relaxation_and_ground_state": ["The learned potential PET-MAD, first guess at the structure, which DFT may not use (10 atoms): 15 s on 4 vCPUs (Intel Xeon).", "r²SCAN single point, 2 runs (10 atoms): 13 s (160 k-points, light settings) and 18 s (36 k-points, spin-polarised) on 4 vCPUs (AMD EPYC).", "r²SCAN single point, 3 runs (10 atoms): from 10 s (160 k-points, spin-polarised, light settings) to 13 s (450 k-points) on 16 vCPUs (AMD EPYC), summing to 34 s.", "r²SCAN relaxation (10 atoms, 200 k-points, 7 steps): 15 s on 16 vCPUs (AMD EPYC).", "r²SCAN single point with band energies (10 atoms, 225 k-points, bands at 282 k-points): 26 s on 16 vCPUs (AMD EPYC).", "Together these used 23 vCPU-minutes."]}}